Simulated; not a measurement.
{"formula": "Mg3IrBi", "space_group": "Pmma", "property": "relaxed structure and formation energy", "method": {"name": "r²SCAN", "program": "dft", "known_error": "On compounds other than oxides and halides in our tests, it missed measured formation enthalpies by 0.06 eV per atom and volumes by 1.6% on average. Its competing phases and elements may have used any of our builds. Put on one zero, their energies agreed within 0.13 meV per atom in nine of ten, but about one magnetic run in fifty ended in another state."}, "notes": ["A learned potential took the relaxation's first steps, and DFT finished it. No distortion of lower symmetry was looked for, except any that an order of spins or orbitals brings, so the crystal may be unstable against one.", "The values with spin–orbit coupling rest on a further run, with no atom moved. All the others leave it out. In our tests on four compounds of Pb, formation energies lay 0.12 eV per atom below measured enthalpies on average without the coupling, and 0.03 below with it.", "The hull is built from a list of measured and predicted phases of these elements, in the same method. Most of those were relaxed by a learned potential and then loosely by DFT, which in a few left the potential's cell as it was.", "In our tests the cohesive energies of 22 transition metals missed by 0.4 eV per atom on average, and a compound carries its elements' errors in proportion.", "Without spin–orbit coupling, which lowers free atoms of Tl, Pb, Bi and Po, the cohesive energy is too high.", "The states at the Fermi level are averaged over about 0.1 eV.", "A label such as Mg1 counts that element's sites, in the structure's order.", "The formation energy is relative to hcp Mg, fcc Ir and rhombohedral Bi.", "Our list of phases has no other structure of this formula, so none was compared."], "values": {"formation_energy_eV_per_atom": -0.255, "energy_above_hull_meV_per_atom": 98, "cohesive_energy_eV_per_atom": 3.16, "band_gap_eV": 0.0, "states_at_fermi_level_per_eV_per_atom": 0.28, "unenhanced_sommerfeld_coefficient_mJ_per_K2_per_mol_of_atoms": 0.67, "density_g_per_cm3": 7.26, "volume_Å3_per_atom": 21.69, "magnetic_order": "none", "formation_energy_with_spin_orbit_eV_per_atom": -0.232, "band_gap_with_spin_orbit_eV": 0.0, "states_at_fermi_level_with_spin_orbit_per_eV_per_atom": 0.3, "dimensions_of_bonding": 3, "is_polar": false, "nearest_neighbours_Å": {"Mg–Ir": 2.67, "Bi–Bi": 3.1}, "neighbours": {"Mg1": "4 Ir at 2.69 Å and 6 Mg (2 at 3.07 and 4 at 3.10 Å)", "Mg2": "2 Ir at 2.67 Å (71° apart), 4 Mg (1 at 3.07 and 3 at 3.10 Å) and 4 Bi (2 at 3.21 and 2 at 3.34 Å)", "Ir": "8 Mg (4 at 2.67 and 4 at 2.69 Å) and 2 Ir at 3.10 Å", "Bi": "2 Bi at 3.10 Å and 8 Mg (4 at 3.21 and 4 at 3.34 Å) [2 more Mg at 3.85 Å]"}, "lowest_mixture_of_other_formulas": [{"formula": "Mg3Bi2", "space_group": "Ia-3", "share_of_atoms": 0.5, "formation_energy_eV_per_atom": -0.324, "structure_is_from": "the Materials Project"}, {"formula": "MgIr", "space_group": "Cmce", "share_of_atoms": 0.3, "formation_energy_eV_per_atom": -0.401, "structure_is_from": "the Materials Project"}, {"formula": "Mg3Ir", "space_group": "P6_3cm", "share_of_atoms": 0.2, "formation_energy_eV_per_atom": -0.35, "structure_is_from": "the Materials Project"}], "energy_above_that_mixture_meV_per_atom": 98}, "structure": {"cell": {"a": 8.71, "b": 3.104, "c": 8.022}, "sites": [["Mg", "2e", 0.25, 0, 0.0362], ["Mg", "4i", 0.0305, 0, 0.7316], ["Ir", "2b", 0, 0.5, 0], ["Bi", "2f", 0.25, 0.5, 0.4752]], "relaxed_in": "r²SCAN", "before_relaxation": {"source": "a calculated one from the Alexandria database", "space_group": "Pmma", "cell": {"a": 8.747, "b": 3.149, "c": 8.03}, "sites": [["Mg", "2e", 0.25, 0, 0.048], ["Mg", "4i", 0.0413, 0, 0.7327], ["Ir", "2b", 0, 0.5, 0], ["Bi", "2f", 0.25, 0.5, 0.463]]}}, "notes_on_the_results": {"notes": ["No lower state came from starting with parallel or opposed spins.", "Its electrons could fill whole bands, but these overlap the next by at least 1.65 eV."]}, "run_times": {"relaxation_and_ground_state": ["The learned potential PET-MAD, first guess at the structure, which DFT may not use (10 atoms): 11 s on 4 vCPUs (AMD EPYC).", "r²SCAN single point, 6 runs (10 atoms): from 7 s (144 k-points, light settings) to 15 s (384 k-points) on 4 vCPUs (AMD EPYC), summing to 68 s.", "r²SCAN single point, 5 runs (spin-polarised, light settings): from 8 s (10 atoms, 144 k-points) to 11 s (20 atoms, 80 k-points) on 16 vCPUs (AMD EPYC), summing to 49 s.", "r²SCAN relaxation, 3 runs (10 atoms): from 11 s to 13 s (both of those: 192 k-points, 6 steps) on 16 vCPUs (AMD EPYC), summing to 36 s.", "r²SCAN single point with band energies (10 atoms, 216 k-points, bands at 200 k-points): 10 s on 16 vCPUs (AMD EPYC).", "r²SCAN single point with density of states (10 atoms, 108 k-points, 864-point k-mesh for the density of states): 12 s on 16 vCPUs (AMD EPYC).", "r²SCAN+SOC single point with density of states (10 atoms, 108 k-points, 864-point k-mesh for the density of states): 28 s on 16 vCPUs (AMD EPYC).", "Together these used 41 vCPU-minutes."]}}